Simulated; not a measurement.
{"formula": "BaPdAs", "space_group": "P6_3/mmc", "property": "optical response and colour of a metal", "method": {"name": "r²SCAN+rVV10", "program": "dft", "known_error": "In our tests on 21 metals, its reflectance near 633 nm missed the measured one by 4 percentage points in the median, but by 19 to 28 in copper, TiN and AuAl₂, and in an earlier test by 38 in VN."}, "notes": ["The spectrum is that of independent particles, without local fields or spin–orbit coupling. The free electrons' damping isn't calculated, but taken as 0.1 eV. The transitions between bands are smeared by 0.1 eV, and their lifetimes, which would smooth peaks and dips, are left out.", "The lowest plasmon is taken as the first energy at which ε₁ rises through zero with an ε₂ under 2, or under 5 if that zero is sharp. The strongest peak of energy loss can lie far higher."], "values": {"unscreened_plasma_energy_of_free_electrons_eV": 4.32, "least_unscreened_plasma_energy_over_polarisations_eV": 1.15, "polarisation_of_plasmon_and_onset": "across c", "lowest_plasmon_eV": 2.98, "interband_onset_eV": null, "width_of_clear_window_above_plasmon_eV": 0.0, "reflectance_percent": {"450 nm": 41, "550 nm": 46, "633 nm": 41, "650 nm": 40}, "permittivity_at_633_nm": {"ε1": 3.8, "ε2": 8.8}, "dip_in_reflectance": {"wavelength_nm": 660, "reflectance_percent": 40}, "interband_ε2": {"0.5 eV": 1.1, "0.75 eV": 12, "1 eV": 20, "1.25 eV": 8.1, "1.5 eV": 4.6, "2 eV": 9.2, "3 eV": 4.9, "5 eV": 6.0}, "colour_CIELAB": {"L*": 73, "a*": -4, "b*": 7, "C*": 8}, "sunlight_absorbed_by_an_opaque_piece_percent": 50, "daylight_through_a_10_nm_film_percent": 44, "width_of_hyperbolic_range_eV": 0.55, "absorption_of_a_small_sphere_in_water_um2_per_um3": {"400 to 700 nm": 31, "700 to 1350 nm": 7.4}, "mean_interband_ε2_from_800_to_2500_nm": 11}, "structure": {"cell": {"a": 4.343, "c": 9.465}, "sites": [["Ba", "2a", 0, 0, 0], ["Pd", "2c", "1/3", "2/3", 0.25], ["As", "2d", "1/3", "2/3", 0.75]], "relaxed_in": "r²SCAN+rVV10", "starting_structure": "a calculated one from the Alexandria database"}, "ground_state": {"method": "r²SCAN+rVV10", "program": "dft", "energy_above_hull_meV_per_atom": 0, "magnetic_order": "none"}, "notes_on_the_results": {"notes": ["A reflectance is a flat surface's at normal incidence, and the colour is that of its mirror reflection in daylight. They and ε are means over polarisations. The film is free-standing, and the sunlight is AM1.5G. The sphere is far smaller than the wavelength, and a value for a range is a mean over photon energy. The dip is the lowest clear local minimum from 390 to 750 nm, and its place is only rough.", "The crystal is so anisotropic that the film is calculated from the whole tensor of ε, and not from its mean. The film's value is the daylight that passes through flat grains which are much wider than the wavelength, averaged over all their orientations, for unpolarised light that falls face on. A single crystal 10 nm thick would pass 41 to 49%, depending on its orientation. A film whose grains are far smaller than its thickness would pass 44%, by Bruggeman's effective medium. We haven't tested either model of the grains against a measured film, and grains of a size between them can give a value outside both.", "The free electrons' plasma energy is 4.32 eV (5.2 across c and 1.1 along c). The plasmon is given for light polarised across c, where the crystal conducts best. With the transitions between bands, the lowest plasmon lies at 2.98 eV, where that polarisation's ε₁ rises through zero and ε₂, with the free electrons' part, is 1.9. By axis, the lowest plasmons are: 2.98 eV across c and none under 8 eV (a zero at 0.33 eV is too damped) along c.", "Up to 8 eV, the mean ε₂ of the transitions between bands has local peaks of 21 at 1.0 eV, 9.4 at 2.0 eV and 8.4 at 4.2 eV. For light polarised across c, the ε₂ of the transitions between bands is already over 1 at 0.3 eV, the lowest energy that is looked at, so no onset is given. It is over 1 at the plasmon, so no clear window, in which it would stay under 1, opens there.", "At 633 nm, by axis, ε is −1.1 + 8.8i across c and 14 + 8.9i along c. Depending on the polarisation, it reflects 43% across c and 38% along c, a contrast of 5 points.", "Between 0.5 and 5 eV, a small sphere of it in water absorbs with its most prominent peak at 2.77 eV, where its cross-section for each volume is 53 μm² per μm³ and ε is −1.9 + 3.1i for the polarisation that absorbs most. The sphere's plasmon needs ε₁ near −3.5 and a small ε₂.", "From 1.11 eV to 1.66 eV the crystal is hyperbolic: ε₁ is negative for one polarisation and positive for another, and in both larger in size than ε₂. The loss matters least at 1.32 eV, where ε is −17 + 9.8i across c and 10 + 1.6i along c. Its lower end is set by the negative ε₁, and just beyond it ε is −24 + 25i across c. Its upper end is set by the negative ε₁, and just beyond it ε is −6.0 + 6.0i across c. The next widest such range is from 0.38 to 0.71 eV."]}, "run_times": {"this_property": ["r²SCAN+rVV10 single point with independent-particle optics (6 atoms, 500 k-points, 108 bands, k·p interpolation between the k-points): 59 s on 4 vCPUs (AMD EPYC)."]}}